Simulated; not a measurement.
{"formula": "CaLaGa3OS6", "space_group": "P2_1", "property": "spin–orbit splittings at the band edges", "method": {"name": "r²SCAN with spin–orbit coupling", "program": "dft", "known_error": "In our tests on 11 semiconductors with no atom heavier than tellurium, r²SCAN's split-off energies were typically 5% under the measured ones (in Carrier and Wei, arXiv:cond-mat/0403409), while its gaps are usually too narrow, and its spin splittings have had only one test against measurement (Sakano et al., arXiv:1205.3005)."}, "notes": ["The bands, and so the gap, were made self-consistent with spin–orbit coupling, with no atom moved.", "The remaining notes are on the crystal's structure and ground state.", "The gap in r²SCAN is typically 20 to 30% too narrow, by our tests."], "values": {"r²SCAN_gap_without_the_coupling_eV": 3.14, "r²SCAN_gap_with_the_coupling_eV": 3.13, "valence_top_at": "Γ", "conduction_bottom_at": "Γ", "valence_spin_splitting_meV": 0, "valence_spin_splitting_coefficient_α_eV_Å": 0.06, "conduction_spin_splitting_meV": 0, "conduction_spin_splitting_coefficient_α_eV_Å": "under 0.05"}, "structure": {"cell": {"a": 6.058, "b": 9.33, "c": 9.325, "beta": 90.11}, "sites": [["Ca", "2a", 0.0118, 0, 0.4059], ["La", "2a", 0.013, 0.3044, 0.1005], ["Ga", "2a", 0.4295, 0.0275, 0.1234], ["Ga", "2a", 0.4307, 0.2808, 0.3765], ["Ga", "2a", 0.5003, 0.1554, 0.7441], ["O", "2a", 0.2842, 0.1606, 0.2422], ["S", "2a", 0.2065, 0.7867, 0.6165], ["S", "2a", 0.2071, 0.5174, 0.8854], ["S", "2a", 0.2493, 0.2193, 0.5791], ["S", "2a", 0.2504, 0.488, 0.3196], ["S", "2a", 0.2541, 0.0852, 0.9141], ["S", "2a", 0.2521, 0.8232, 0.1857]], "relaxed_in": "r²SCAN", "starting_structure": "a calculated one from the Materials Project"}, "ground_state": {"method": "r²SCAN", "program": "dft", "energy_above_hull_meV_per_atom": 0, "magnetic_order": "none"}, "notes_on_the_results": {"notes": ["Without the coupling, neither edge is a threefold level that lies clear of the other bands, so no split-off energy is given.", "Spins at the valence edge: the band's two branches lie within 1 meV of each other. Near Γ they part by 2αk, with a linear coefficient α of 0.06 eV Å along [0 0 1] and next to nothing across it. The spins keep mostly to one axis, along [1 0 0]. Their component along it makes up 100% of their squared length, with each direction of k weighted by its splitting squared. Rashba's pattern makes up 51% of the spins' squared length, with the same weights.", "Spins at the conduction edge: the band's two branches lie within 1 meV of each other. Near Γ they have no splitting that is linear in k, or one with a coefficient under 0.05 eV Å. The fit gives about 0.024, which is too small to be resolved here."]}, "run_times": {"this_property": ["r²SCAN+SOC single point with band energies (24 atoms, 16 k-points, with a search for the band edges over many further k-points): 2.9 min on 16 vCPUs (AMD EPYC)."]}}